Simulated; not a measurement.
{"formula": "WO3", "space_group": "Pm", "property": "orbital make-up of the electronic states", "method": {"name": "r²SCAN, with Löwdin's projections of the states", "program": "our DFT code", "known_error": "In our tests on 61 crystals, our DFT code and VASP agreed within 0.05 eV on a centre and 1 point on a share nine times in ten, but another choice of orbitals often changes a share by 10 to 60% of itself, and typically moves a centre by 0.1 eV, or by 0.3 for an early metal's d and 0.7 for a metal's p."}, "notes": ["Our DFT code projects the states on free atoms' orbitals, made orthogonal by Löwdin's method, and our own script averages over energy, so counts and shares are approximate.", "A shell's centre is the mean energy of the middle 80% of its filled states, over all its element's atoms, and its marks are the means around their 10% and 90% points. Its count includes its share of the bonds, so a formally empty shell has one too.", "What a shell has below the lowest energy that is counted, as in the 2s bands of N, O and F, is left out, so its count can be short.", "Energies are from the valence-band top, and states are counted down to −12 eV. A shell may have gaps between its marks, so its centre is a mean and needn't be a level. Weight in a distant band can pull a mark far out, and the centre too.", "The shares of the highest filled and the lowest empty state are means over any states that are degenerate with them. Those within 0.3 eV can differ, since a flatter band nearby can outweigh that state.", "The rest of the states lies in shells that aren't named, such as most elements' outer s, or in no orbital, as between the atoms. Most metals' empty p shells aren't projected on, so their neighbours' counts and shares take in part of that weight.", "These states are calculated without spin–orbit coupling, which would split W 5d.", "The remaining notes are on the crystal's structure and ground state.", "In a wide-gap oxide of Ti, V, Nb, Ta, Mo or W, the gap in r²SCAN is typically 0 to 15% below the measured edge of absorption, by our tests.", "With spin–orbit coupling a gap in r²SCAN is usually too narrow, so it needn't be nearer the real one than the gap without."], "caution": "The crystal's structure or ground state is in some doubt; see the notes after the results.", "structure": {"cell": {"a": 7.648, "b": 7.25, "c": 8.109, "beta": 100.1}, "sites": [["W", "1a", 0, 0, 0], ["W", "1a", 0.4863, 0, 0.0336], ["W", "1b", 0.5998, 0.5, 0.6068], ["W", "2c", 0.2194, 0.2549, 0.6977], ["W", "2c", 0.8427, 0.2444, 0.3269], ["O", "1a", 0.2333, 0, 0.6457], ["O", "1a", 0.2919, 0, 0.1196], ["O", "1a", 0.7708, 0, 0.9365], ["O", "1a", 0.865, 0, 0.4137], ["O", "1b", 0.2127, 0.5, 0.7809], ["O", "1b", 0.7062, 0.5, 0.808], ["O", "1b", 0.8517, 0.5, 0.2741], ["O", "2c", 0.0515, 0.2924, 0.5176], ["O", "2c", 0.0731, 0.1794, 0.8594], ["O", "2c", 0.4074, 0.3259, 0.5945], ["O", "2c", 0.4257, 0.185, 0.8882], ["O", "2c", 0.6419, 0.18, 0.1864], ["O", "2c", 0.7104, 0.3208, 0.4971], ["O", "2c", 0.9911, 0.1818, 0.1766]], "relaxed_in": "r²SCAN", "starting_structure": "a calculated one from the Materials Project"}, "values": {"filled_shells": {"W 5d": {"electrons_per_atom": 3.0, "centre_eV": -4.0, "lower_mark_eV": -6.0, "upper_mark_eV": -1.9}, "O 2p": {"electrons_per_atom": 4.8, "centre_eV": -2.37, "lower_mark_eV": -5.3, "upper_mark_eV": -0.4}}, "shares_within_0.3_eV_of_the_valence_band_top_percent": {"O 2p": 97, "W 5d": 1, "the rest": 1}, "shares_within_0.3_eV_of_the_conduction_band_bottom_percent": {"W 5d": 70, "O 2p": 26, "the rest": 3}, "shares_of_the_highest_filled_state_percent": {"O 2p": 99, "W 5d": 1, "the rest": 1}, "shares_of_the_lowest_empty_state_percent": {"W 5d": 73, "O 2p": 25, "the rest": 3}}, "ground_state": {"method": "r²SCAN", "program": "our DFT code", "energy_above_hull_meV_per_atom": 59, "magnetic_order": "none"}, "notes_on_the_results": {"notes": ["The remaining notes are on the crystal's structure and ground state.", "The crystal lies 59 meV per atom above another structure of this formula, a measured one (COD 2106293) in space group P-1."]}, "run_times": {"this_property": ["Our DFT code, r²SCAN single point with density of states (28 atoms, 4×4×4 k-mesh, 448-point k-mesh for the density of states): 2.4 min on 16 vCPUs (AMD EPYC)."]}}